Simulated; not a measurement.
{"formula": "Ba2MgSn", "space_group": "Fm-3m", "property": "optical response and colour of a metal", "method": {"name": "r²SCAN", "program": "dft", "known_error": "In our tests on 21 metals, its reflectance near 633 nm missed the measured one by 4 percentage points in the median, but by 19 to 28 in copper, TiN and AuAl₂, and in an earlier test by 38 in VN."}, "notes": ["The spectrum is that of independent particles, without local fields or spin–orbit coupling. The free electrons' damping isn't calculated, but taken as 0.1 eV. The transitions between bands are smeared by 0.1 eV, and their lifetimes, which would smooth peaks and dips, are left out.", "A reflectance is a flat surface's at normal incidence, and the colour is that of its mirror reflection in daylight. They and ε are means over polarisations. The film is free-standing and has that mean ε, and the sunlight is AM1.5G. The sphere is far smaller than the wavelength, and a value for a range is a mean over photon energy.", "The lowest plasmon is taken as the first energy at which ε₁ rises through zero with an ε₂ under 2, or under 5 if that zero is sharp. The strongest peak of energy loss can lie far higher. Over 8 eV ε₁ often grazes zero, so the plasmon can be many eV wide, and another zero could have counted. Its energy hasn't been tested against measurement."], "structure": {"cell": {"a": 8.547}, "sites": [["Ba", "8c", 0.25, 0.25, 0.25], ["Mg", "4a", 0, 0, 0], ["Sn", "4b", 0.5, 0.5, 0.5]], "relaxed_in": "r²SCAN", "starting_structure": "a calculated one from the Alexandria database"}, "values": {"unscreened_plasma_energy_of_free_electrons_eV": 1.94, "lowest_plasmon_eV": 9.39, "interband_onset_eV": null, "reflectance_percent": {"450 nm": 60, "550 nm": 65, "633 nm": 54, "650 nm": 53}, "permittivity_at_633_nm": {"ε1": 2.8, "ε2": 23}, "interband_ε2": {"0.5 eV": 47, "0.75 eV": 21, "1 eV": 15, "1.25 eV": 28, "1.5 eV": 15, "2 eV": 23, "3 eV": 4.9, "5 eV": 3.1}, "colour_CIELAB": {"L*": 83, "a*": -9, "b*": 1, "C*": 9}, "sunlight_absorbed_by_an_opaque_piece_percent": 45, "daylight_through_a_10_nm_film_percent": 21, "absorption_of_a_small_sphere_in_water_um2_per_um3": {"400 to 700 nm": 24, "700 to 1350 nm": 6.6}, "mean_interband_ε2_from_800_to_2500_nm": 22}, "ground_state": {"method": "r²SCAN", "program": "dft", "energy_above_hull_meV_per_atom": 126, "magnetic_order": "none"}, "notes_on_the_results": {"notes": ["The mean ε₁ first rises through zero at 0.13 eV, but with an ε₂ of 153 that is too damped to count as a plasmon. The lowest zero that is sharp, or has little loss, is the plasmon at 9.39 eV.", "Up to 8 eV, the mean ε₂ of the transitions between bands has local peaks of 28 at 1.2 eV, 24 at 2.1 eV, 6.9 at 4.2 eV and 1.7 at 6.4 eV. It is already over 1 at 0.3 eV, the lowest energy that is looked at, so no onset is given. A clear window, in which it stays under 1 just above the plasmon, is looked for only where the plasmon lies under 5 eV.", "Between 0.5 and 5 eV, a small sphere of it in water absorbs with its most prominent peak at 3.14 eV, where its cross-section for each volume is 81 μm² per μm³ and ε is −3.3 + 4.1i. By 5 eV that cross-section has risen further, to 174. The sphere's plasmon needs ε₁ near −3.5 and a small ε₂."]}, "run_times": {"this_property": ["r²SCAN single point with independent-particle optics (4 atoms, 7×7×7 k-mesh, 74 bands, k·p interpolation between the k-points): 22 s on 4 vCPUs (AMD EPYC)."]}}